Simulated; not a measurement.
{"formula": "TiNbCo", "space_group": "Cmcm", "property": "plasma frequency and Fermi velocity", "method": {"name": "r²SCAN", "program": "The DFT code and BoltzTraP2 26.3.1", "known_error": "In our tests on 28 metals, its plasma frequencies missed the measured ones by 13% in the median and were mostly too high, most of all in the magnets Fe and FeSn, at 1.7 and 2.6 times the measured."}, "notes": ["BoltzTraP2 interpolated the bands from 2520 irreducible k-points. The sums over the Fermi surface are at 300 K, without spin–orbit coupling. The plasma frequency is Drude's, unscreened. All electrons are taken to have one mean free path λ, which isn't calculated. Correlations that make electrons heavier are left out.", "These are the figures of the magnetic order that is given, and can change much with that order.", "The remaining notes are on the crystal's structure and ground state.", "r²SCAN puts the magnetic metals Cr, Fe and Co too low in energy beside many of their compounds, so one that has been made can seem unstable, most of all where that element is among its competing phases.", "r²SCAN can give a metal moments that are too large, or that the real one lacks, and can choose the wrong order."], "structure": {"cell": {"a": 4.307, "b": 9.875, "c": 4.293}, "sites": [["Ti", "4c", 0, 0.095, 0.25], ["Nb", "4c", 0, 0.4071, 0.25], ["Co", "4c", 0, 0.7507, 0.25]], "relaxed_in": "r²SCAN", "starting_structure": "a calculated one from the Alexandria database"}, "values": {"plasma_frequency_eV": 3.97, "rms_fermi_velocity_1e5_m_per_s": 4.49, "resistivity_times_mean_free_path_1e-16_ohm_m2": 15.2, "lowest_plasma_frequency_eV": 3.18, "highest_plasma_frequency_eV": 4.51, "resistivity_times_mean_free_path_along_best_axis_1e-16_ohm_m2": 12.1, "resistivity_times_mean_free_path_along_worst_axis_1e-16_ohm_m2": 23.2, "spin_polarisation_of_current_percent": -20}, "ground_state": {"method": "r²SCAN", "program": "dft", "energy_above_hull_meV_per_atom": 104, "magnetic_order": "ferromagnetic"}, "notes_on_the_results": {"notes": ["The plasma frequency is 4.51 eV along c, 4.10 along a and 3.18 along b, with a root mean square of 3.97.", "The resistivity times λ is 12.1 × 10⁻¹⁶ Ω m² along c, 14.0 along a and 23.2 along b, with a harmonic mean of 15.2.", "The mean plasma frequency is 2.51 eV for the majority spin and 3.07 eV for the minority spin, which add in squares. In these sums the two spins have 0.26 and 0.19 states per eV and atom, with root-mean-square velocities of 3.73 and 5.36 × 10⁵ m/s. With one relaxation time, the current's spin polarisation is 20%, in favour of the minority spin."]}, "run_times": {"this_property": ["r²SCAN single point with band energies, 10 runs (6 atoms, 1,024 k-points, spin-polarised): from 11 s (bands at 150 k-points) to 43 s (bands at 840 k-points) on 16 vCPUs, summing to 3.1 min.", "BoltzTraP2, band interpolation and Boltzmann transport, 4 runs (6 atoms): from 10 s (11 bands, 150 irreducible k-points) to 47 s (12 bands, 2,520 irreducible k-points) on 4 vCPUs (AMD EPYC), summing to 82 s.", "Together these used 55 vCPU-minutes."]}}